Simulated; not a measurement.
{"formula": "Ce2PoO2", "space_group": "I4/mmm", "property": "effective masses", "method": {"name": "r²SCAN without spin–orbit coupling or phonons, as the bare bands' conductivity masses, averaged over each edge's carriers at 300 K", "program": "The DFT code and BoltzTraP2 26.3.1"}, "notes": ["A carrier's mass is the harmonic mean over directions.", "The distance to the next band is the least at one k-point, among the states within 0.1 eV of the edge.", "The masses are averaged over magnetic domains.", "A density-of-states mass is that of one band with both spins which would hold as many carriers.", "Spin–orbit coupling on its heavy atoms can change the masses markedly.", "The moments are held in their order, which a real crystal may have lost at 300 K. Another order, even of nearly the same energy, can halve or double a heavy mass.", "Coordinates of k are in the reciprocal axes of the conventional cell.", "The remaining notes are on the crystal's structure and ground state.", "One compound that might be among its lowest competing phases, Ce₅Po₃ (structure by analogy, space group Pnma, with 32 atoms in its primitive cell), went uncalculated, so the energy above the hull may be too low.", "Rough estimates, from structures that learned potentials relaxed, put some other structures of this formula higher, and DFT didn't calculate them.", "Nearly all the compounds of Po from which the hull is built are copies of like elements' compounds, so a missing competing phase is likelier than usual.", "r²SCAN leaves the 4f electron of trivalent Ce at the Fermi level, which can make an insulator a metal. A partly filled 4f shell has several states in r²SCAN, and a calculation can end in one that is up to 0.1 eV per atom above the lowest.", "Beside the open 4f shell of trivalent Ce, Eu or Yb, the gap in r²SCAN usually opens at the 4f levels, and was 4 to 8 times too narrow in our tests on five oxides.", "r²SCAN can choose the wrong magnetic order, or give one to a crystal that really has none."], "caution": "Some of these results are doubtful; see the notes after them.", "values": {"electron_mass_mₑ": 1.5, "electron_masses_by_direction_mₑ": {"in the ab plane": 1.1, "along c": 5.1}, "electron_density_of_states_mass_mₑ": 0.99, "effective_density_of_conduction_states_at_300_K_per_cm3": 2.5e+19, "conduction_bottom_at": "zone-boundary point k = (0, 0, 1)", "distance_to_the_next_conduction_band_of_its_spin_eV": 0.14, "distance_to_the_conduction_bottom_of_the_other_spin_eV": 0.61, "hole_mass_mₑ": 3.8, "hole_masses_by_direction_mₑ": {"in the ab plane": 4.7, "along c": 2.8}, "hole_density_of_states_mass_mₑ": 2.9, "effective_density_of_valence_states_at_300_K_per_cm3": 1.2e+20, "valence_top_at": "Γ", "distance_to_the_next_valence_band_of_its_spin_eV": 0.19, "distance_to_the_valence_top_of_the_other_spin_eV": 1.1}, "structure": {"cell": {"a": 4.119, "c": 13.153}, "sites": [["Ce", "4e", 0, 0, 0.3387], ["Po", "2a", 0, 0, 0], ["O", "4d", 0, 0.5, 0.25]], "relaxed_in": "r²SCAN", "starting_structure": "a guess, made by putting other elements into another crystal's structure, with its cell estimated from like compounds, by learned potentials and a fit to DFT's volumes"}, "ground_state": {"method": "r²SCAN", "program": "dft", "energy_above_hull_meV_per_atom": 0, "magnetic_order": "ferromagnetic", "kind_of_order_is_decided_in_this_method": false}, "notes_on_the_results": {"notes": ["HSE06 puts the conduction bottom at zone-boundary point k = (0.5, 0.5, 0), so the electrons' masses may differ from these.", "HSE06 puts the valence top near k = (0.25, 0, 0), so the holes' masses may differ from these.", "The gap of these bands, 0.37 eV, is well under HSE06's, 2.19, so their edges may be other states than the real ones, or have other shapes.", "The conduction band may be cerium's 4f, which r²SCAN misplaces.", "The remaining notes are on the crystal's structure and ground state.", "A distortion to a lower symmetry strains the crystal by up to 0.5% and shifts atoms by up to 0.03 Å, which is averaged out in the structure that is given."], "on_the_method": {"known_error": "We have no test on magnets or on bands as narrow as its holes', whose masses depend strongly on the functional, and whose real carriers often hop as small polarons."}}, "run_times": {"this_property": ["r²SCAN single point with band energies, 5 runs (5 atoms, 336 k-points, spin-polarised): from 27 s (bands at 137 k-points) to 46 s (bands at 129 k-points) on 16 vCPUs, summing to 3.1 min.", "BoltzTraP2, band interpolation and Boltzmann transport (5 atoms, 7 bands, 486 irreducible k-points): 7 s on 4 vCPUs (AMD EPYC).", "Together these used 50 vCPU-minutes."]}}